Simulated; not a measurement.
{"film": "amorphous InGaZnO₄", "defect": "one added H", "method": "Plane-wave PAW DFT in VASP 6.6.1, with the potentials In_d, Ga_d_GW, Zn, O and H, at 450 eV, in a periodic amorphous cell of about 72 metal atoms, made self-consistent at the one k-point (¼, ¼, ¼). Each run begins with a rough one in PBEsol, which in a charged cell gives a BRMIX warning, as it starts from neutral atoms. Every run is a single point at a structure that r²SCAN relaxed in our DFT code, in a cell that a learned potential had quenched. A defect's structure is a minimum from a search about one site. It needn't be the lowest there, nor its charge the stable one. The cell has one defect for about 100 O, and a uniform background cancels any charge. Its O are matched to the perfect film's by the least movement, which also names any vacant site, and a distance from the defect is from the nearest of that site and its H. The O K edge is the absorption of X-rays by one O's 1s electron, in the dipole approximation, as the mean of three polarisations. The cell is made self-consistent, without spin, with a whole 1s electron or half of one taken from that O and from the cell, in the meta-GGA r²SCAN or LAK. With that density held, the empty levels are found at four special k-points. A line's energy is its level, plus the cost in total energy of the whole hole in the same functional, plus one constant for each method, which puts crystalline ZnO's highest peak at 537.6 eV, the median of seven published spectra, which span 1.1 eV. Lines are Gaussians, 1 eV wide at half height, and there are no vibrations or excitations of a second electron. Everything is for 528 to 548 eV. The edge is where the cross-section first reaches 0.25 Mb, the mean energy is weighted by it, and a peak is a maximum that stands out by 3% of the highest. An initial-state shift is the depth of r²SCAN's 1s level with no hole, less the mean in the perfect cell. For that, the levels of the half of the atoms that lie furthest from the defect are aligned with the perfect cell's. The O is the hydroxyl's, or at a vacancy the one within 4 Å whose level the vacancy changes most, up or down. It's compared with the O at the same site of the perfect film. A film's spectrum would be the mean over all its O. The initial-state shifts aren't corrected for the charged defect's periodic images or background. In, Ga and Zn count as bonded to O within 2.65, 2.35 and 2.5 Å, and to H within 2.45, 2.2 and 2.25, and H to O within 1.3.", "film's_making": "The film is modelled by 8 cubic, periodic and stoichiometric cells of 168 atoms, with no surface and no hydrogen of their own. A learned potential cooled each from a melt, at 10 K/ps from 1,900 to 700 K, at no pressure. r²SCAN relaxed the cells to zero pressure, though a cube keeps a shear stress of about 1 GPa, and aged them: it put a vacancy (neutral, and +2) or a proton at each O, or a hydride beside each metal atom, relaxed, undid that and relaxed again, and kept any form that was over 0.04 eV lower with no O–O or metal–metal bond. A wider search can still find lower ones. A sputtered or ALD film isn't made so, and its structure may differ.", "known_errors": "At three sites in r²SCAN with a whole hole, a 3×3×3 mesh in place of the four k-points changed the cross-section by 1% on average, and moved the edge and peaks by at most 0.1 eV, though a faint peak can come or go. No larger cell was tried, and no second code has repeated a spectrum.", "lab_check": "Six measured peaks of crystalline β-Ga₂O₃, In₂O₃ and Mg(OH)₂ were compared with our nearest ones. On the scale that we had fixed beforehand, from the highest peaks of ZnO and MgO, r²SCAN's with a whole hole were 1.0 eV off on average, or 30% of the peaks' spacing, which misses our bar of 15%. That matched different peaks of MgO, so after seeing the spectra we set the scale here on ZnO alone. On it the miss is 0.5 eV (15%) with a whole hole in either functional, which is no fresh test. Half a hole does as well on the oxides, but gives no separate first peak in the hydroxide. The heights weren't checked, and we found no measured spectrum of a film like these or of a defect.", "series": "O K edges: added H atoms in amorphous InGaZnO₄", "cell": {"name": "cell 7, site 114", "atoms_with_no_defect": "In24 Ga24 Zn24 O96", "side_Å": 12.85, "film's_density_g/cm³": 5.84}, "charge": "+1", "hydrogen_is": "a hydroxyl", "atoms_within_4_Å_of_the_defect_or_described_below,_by_their_numbers_in_this_cell,_xyz_in_Å": "H 168: 0.00 0.00 0.00; O 114: -0.02 0.93 0.26; O 142: -0.14 -1.27 2.05; O 99: -2.32 -0.04 -1.02; Ga 31: -1.85 1.71 -0.41; In 0: 0.34 0.77 2.42; Zn 55: 0.99 2.09 -1.18; O 160: 2.24 -1.49 -0.11; O 113: -0.17 0.99 -2.60; Zn 61: 1.14 -2.37 1.21; O 119: -0.07 -1.63 -2.53; Ga 38: -1.60 -0.43 -2.73; O 141: -2.36 2.07 1.37; O 120: -0.82 3.23 -0.81; O 86: 2.73 1.08 -1.83; In 10: 1.45 -0.20 -3.30; Ga 32: -1.72 -2.21 2.31; Ga 30: 3.49 -0.40 -0.95; Ga 26: -3.49 -1.11 -0.08; O 136: -2.61 -2.49 0.70; O 137: 2.39 0.92 2.67; In 4: 1.69 -2.85 -1.66; O 165: 1.76 3.34 0.47", "about_this_form": ["The film doesn't go back once this defect is undone, so its changes include a lasting rearrangement."], "O": "atom 114", "is": "a hydroxyl's O", "neighbours_(and_how_many_O_each_metal_has)": "Ga at 2.11 Å (5 O), Zn at 2.11 Å (6 O), In at 2.19 Å (5 O); H at 0.969 Å", "from_the_defect_Å": 0.97, "in_the_perfect_film": "Ga at 1.88 Å (4 O), Zn at 2.06 Å (6 O), Ga at 2.15 Å (5 O), In at 2.18 Å (5 O)", "moved_from_there_Å": 0.19, "initial-state_shift_in_r²SCAN_eV": 0.8, "of_which_the_change_from_the_perfect_film_eV": 0.43, "absorption_in_the_perfect_film": {"cross-section_in_Mb_at_every_0.5_eV_from_528_eV": {"r²SCAN, whole hole": "0.00 0.00 0.00 0.00 0.00 0.00 0.02 0.08 0.26 0.52 0.80 1.02 1.01 0.94 0.78 0.67 0.66 0.69 0.71 0.69 0.60 0.60 0.67 0.69 0.66 0.64 0.62 0.60 0.62 0.61 0.52 0.48 0.45 0.39 0.34 0.31 0.28 0.30 0.34 0.35 0.33", "r²SCAN, half a hole": "0.00 0.00 0.00 0.00 0.00 0.01 0.04 0.12 0.26 0.46 0.74 1.01 1.12 1.00 0.79 0.77 0.81 0.82 0.84 0.77 0.70 0.72 0.78 0.79 0.81 0.79 0.76 0.76 0.79 0.73 0.67 0.64 0.57 0.51 0.43 0.37 0.36 0.40 0.40 0.38 0.36", "LAK, whole hole": "0.00 0.00 0.00 0.00 0.00 0.00 0.03 0.11 0.30 0.55 0.81 0.98 0.94 0.90 0.77 0.66 0.64 0.67 0.70 0.67 0.58 0.57 0.62 0.65 0.63 0.61 0.59 0.59 0.61 0.59 0.49 0.46 0.45 0.39 0.35 0.32 0.28 0.30 0.34 0.34 0.32"}, "peaks_in_eV_(and_Mb)": {"r²SCAN, whole hole": "533.7 (1.04), 537.1 (0.71), 539.4 (0.70)", "r²SCAN, half a hole": "534.0 (1.12), 536.9 (0.84), 540.0 (0.82), 541.9 (0.79), 546.8 (0.41)", "LAK, whole hole": "533.5 (0.98), 537.1 (0.70), 539.4 (0.65)"}, "edge_eV": {"r²SCAN, whole hole": 531.99, "r²SCAN, half a hole": 531.97, "LAK, whole hole": 531.9}, "mean_energy_eV": {"r²SCAN, whole hole": 538.72, "r²SCAN, half a hole": 539.01, "LAK, whole hole": 538.7}}, "absorption_with_the_defect": {"cross-section_in_Mb_at_every_0.5_eV_from_528_eV": {"r²SCAN, whole hole": "0.00 0.00 0.00 0.00 0.00 0.00 0.00 0.00 0.01 0.02 0.07 0.16 0.33 0.59 1.01 1.60 1.75 1.34 0.97 0.77 0.69 0.67 0.63 0.61 0.66 0.69 0.66 0.70 0.73 0.65 0.58 0.56 0.50 0.43 0.40 0.38 0.35 0.36 0.41 0.46 0.47", "r²SCAN, half a hole": "0.00 0.00 0.00 0.00 0.00 0.00 0.00 0.00 0.01 0.04 0.08 0.15 0.26 0.39 0.55 0.75 0.97 1.32 1.41 1.18 0.99 0.89 0.81 0.77 0.77 0.79 0.82 0.91 0.91 0.84 0.79 0.73 0.63 0.57 0.52 0.46 0.44 0.45 0.51 0.58 0.55", "LAK, whole hole": "0.00 0.00 0.00 0.00 0.00 0.00 0.00 0.00 0.01 0.03 0.07 0.17 0.36 0.67 1.19 1.70 1.64 1.19 0.86 0.71 0.65 0.66 0.61 0.57 0.61 0.64 0.63 0.67 0.73 0.65 0.55 0.53 0.48 0.42 0.40 0.38 0.36 0.37 0.41 0.44 0.45"}, "peaks_in_eV_(and_Mb)": {"r²SCAN, whole hole": "535.8 (1.78), 541.9 (0.74)", "r²SCAN, half a hole": "536.8 (1.43), 541.7 (0.93)", "LAK, whole hole": "535.7 (1.76), 542.0 (0.73)"}, "edge_eV": {"r²SCAN, whole hole": 533.79, "r²SCAN, half a hole": 533.94, "LAK, whole hole": 533.73}, "mean_energy_eV": {"r²SCAN, whole hole": 539.53, "r²SCAN, half a hole": 540.25, "LAK, whole hole": 539.47}}, "change_from_the_perfect_film_eV": {"edge": {"r²SCAN, whole hole": 1.81, "r²SCAN, half a hole": 1.97, "LAK, whole hole": 1.83}, "mean energy": {"r²SCAN, whole hole": 0.81, "r²SCAN, half a hole": 1.25, "LAK, whole hole": 0.77}}, "run_times": ["r²SCAN ground state, with core levels and field gradients, in VASP, 2 runs (168 to 169 atoms): 541 to 778 s each on 16 vCPUs (AMD EPYC).", "r²SCAN single point with a core hole, and its absorption at that density, in VASP, 2 runs (168 to 169 atoms): 1,904 to 1,936 s each on 16 vCPUs (AMD EPYC).", "r²SCAN single point with half a core hole, and its absorption at that density, in VASP, 2 runs (168 to 169 atoms): 2,242 to 2,308 s each on 16 vCPUs (AMD EPYC).", "LAK single point with a core hole, and its absorption at that density, in VASP, 2 runs (168 to 169 atoms): 2,265 to 3,029 s each on 16 vCPUs (AMD EPYC).", "LAK ground state, with core levels and field gradients, in VASP, 2 runs (168 to 169 atoms): 711 to 879 s each on 16 vCPUs (AMD EPYC, Intel Xeon)."]}